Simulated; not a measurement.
{"formula": "Ta2AlC", "space_group": "P6_3/mmc", "property": "the optical frequencies, with the atoms that move in each", "method": {"name": "lattice dynamics at Γ, starting from the crystal as relaxed in rev-vdW-DF2", "program": "VASP 6.6.1", "run_in": "rev-vdW-DF2", "as_run": ["VASP calculated the vibrations at Γ from displacements in rev-vdW-DF2, for the relaxed crystal."], "in_general": "The harmonic frequencies at the zone centre of the primitive cell are calculated in the ground state's own method and magnetic order, for a metal or an insulator. They leave out the longitudinal shift, anharmonicity and the rest of the zone, so they can't show that a crystal is stable. Against 15 or more crystals' measurements, r²SCAN's and HSE06's highest frequency was typically 2 or 3% off, more if soft. Our DFT code gives the force constants, or VASP the forces on displaced atoms, from which our own scripts take them. The scripts impose the crystal's symmetry and the acoustic sum rule, and find the modes."}, "notes": ["VASP calculated the vibrations at Γ from displacements in rev-vdW-DF2, for the relaxed crystal."], "structure": {"cell": {"a": 3.084, "c": 13.894}, "sites": [["Ta", "4f", "1/3", "2/3", 0.5903], ["Al", "2c", "1/3", "2/3", 0.25], ["C", "2a", 0, 0, 0]], "relaxed_in": "rev-vdW-DF2", "starting_structure": "a calculated one from the Materials Project"}, "values": {"lowest_optical_vibration_at_Γ_in_cm⁻¹": 63, "highest_vibration_at_Γ_without_the_longitudinal_shift_in_cm⁻¹": 666}, "notes_on_the_results": {"notes": ["Optical vibrations at Γ in cm⁻¹, each with the element that has the largest share of its kinetic energy: 63 (×2, 97% Ta), 94 (97% Ta), 116 (×2, 88% Ta), 131 (×2, 100% Ta), 167 (94% Ta), 186 (×2, 93% Al), 186 (×2, 88% Al), 193 (100% Ta), 336 (94% Al), 351 (93% Al), 641 (97% C), 642 (97% C), 666 (×2, 97% C), 666 (×2, 97% C).", "Each element's frequency in cm⁻¹, if one of its atoms moved in every primitive cell, all in step, with the other atoms held, as a root mean square over sites and directions: Ta 142, Al 242 and C 648. That leaves out the forces between an atom and its own copies, the nearest 3.1 Å away, so an atom that moved alone could be far faster. The root mean square of all the frequencies at Γ, with the three acoustic ones as zero, is 360 cm⁻¹."]}, "run_times": {"this_calculation": ["VASP, rev-vdW-DF2 forces in one displaced cell for Γ phonons, 5 runs (8 atoms, 1,024 k-points): 3.4 to 7.8 min each on 16 vCPUs, summing to 26 min."]}}